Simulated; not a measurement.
{"formula": "TiCrIr2B2", "space_group": "P-62m", "property": "electric field gradients and quadrupole couplings", "method": {"name": "r²SCAN", "program": "dft", "known_error": "These runs use the DFT code's usual PAW data, as the ground state did."}, "notes": ["The gradients are for atoms at rest. Vzz is the tensor's principal value of largest size. A coupling is the size of eQVzz/h, for the isotope's tabulated quadrupole moment Q (Stone, IAEA, INDC(NDS)-0833, 2021). A site's number counts its element's sites in the structure's order.", "Spin–orbit coupling is left out, which can move the gradients at and beside Ir. In our tests it moved some heavy elements' by next to nothing, and Bi's in Bi₂Se₃ by over half.", "The remaining notes are on the crystal's structure and ground state.", "r²SCAN puts the magnetic metals Cr, Fe and Co too low in energy beside many of their compounds, so one that has been made can seem unstable, most of all where that element is among its competing phases.", "r²SCAN can give a metal moments that are too large, or that the real one lacks, and can choose the wrong order."], "caution": "The crystal's structure or ground state is in some doubt; see the notes after the results.", "values": {"sites": {"Ti": {"Vzz_1e21_V_per_m2": 1.9, "asymmetry": 0.38, "isotope": "49Ti", "quadrupole_coupling_size_MHz": 11.3, "highest_NQR_line_MHz": 2.39}, "Cr": {"Vzz_1e21_V_per_m2": 2.02, "asymmetry": 0.05, "isotope": "53Cr", "quadrupole_coupling_size_MHz": 7.31, "highest_NQR_line_MHz": 3.66}, "Ir": {"Vzz_1e21_V_per_m2": 15.2, "asymmetry": 0.75, "Vzz_axis": "along c", "isotope": "191Ir", "quadrupole_coupling_size_MHz": 300, "highest_NQR_line_MHz": 163}, "B1": {"Vzz_1e21_V_per_m2": 0.37, "asymmetry": 0.45, "isotope": "11B", "quadrupole_coupling_size_MHz": 0.361, "highest_NQR_line_MHz": 0.187}, "B2": {"Vzz_1e21_V_per_m2": -0.44, "asymmetry": 0.01, "isotope": "11B", "quadrupole_coupling_size_MHz": 0.434, "highest_NQR_line_MHz": 0.217}, "B3": {"Vzz_1e21_V_per_m2": -0.29, "asymmetry": 0.74, "isotope": "11B", "quadrupole_coupling_size_MHz": 0.288, "highest_NQR_line_MHz": 0.157}}}, "structure": {"cell": {"a": 8.5, "c": 3.246}, "sites": [["Ti", "3f", 0.415, 0, 0], ["Cr", "3f", 0.8244, 0, 0], ["Ir", "6k", 0.1873, 0.7259, 0.5], ["B", "1b", 0, 0, 0.5], ["B", "2c", "1/3", "2/3", 0], ["B", "3g", 0.2035, 0, 0.5]], "relaxed_in": "r²SCAN", "starting_structure": "a calculated one from the Materials Project"}, "ground_state": {"method": "r²SCAN", "program": "dft", "energy_above_hull_meV_per_atom": 46, "magnetic_order": "ferrimagnetic", "kind_of_order_is_decided_in_this_method": false}, "notes_on_the_results": {"notes": ["By Löwdin's projections in the DFT code, Ir's d orbitals hold 7.86 electrons, and dxy + dx²−y² − (dxz + dyz)/2 − dz² is −0.13, with z along the axis of Vzz. These counts move charge from anions to cations, so they compare only between sites with like neighbours, and to about 0.03 electron. A positive imbalance makes Vzz more positive, but uneven p orbitals, which aren't counted, often outweigh it.", "The gradient at Ir is less sure than the known error says.", "At Ti, Cr, B1, B2 and B3, a coarser mesh of k-points may change the gradient by up to a quarter, or by 0.04 × 10²¹ V/m² where it is small.", "The gradients are those of the magnetic state, whose order, uneven filling of the orbitals or slight distortion can give a site a gradient or an asymmetry that the structure's symmetry forbids. Where it makes a site's atoms differ, the largest is given. Vzz runs from +13.8 to +15.2 at Ir, from +1.54 to +2.02 at Cr and from −0.29 to −0.22 at B3. An NQR line leaves out the hyperfine field of that order, which would split it.", "The remaining notes are on the crystal's structure and ground state.", "The magnetic order is undecided, since most of the net moment is that of Cr spins, alone or in chains or layers, on which the other spins' couplings largely cancel, and no order was obtained that differs only in that these alternate.", "A non-collinear magnetic order, of which none was calculated, is likely to be lower.", "In its magnetic order, a distortion strains the crystal by up to 0.2% and shifts atoms by up to 0.03 Å, which is averaged out in the structure that is given."]}, "run_times": {"this_property": ["r²SCAN single point with electric field gradients (18 atoms, 1,008 k-points, spin-polarised): 2.2 min on 16 vCPUs (Intel Xeon).", "r²SCAN single point with electric field gradients on a coarser k-mesh as a check (18 atoms, 432 k-points, spin-polarised): 11 min on 4 vCPUs (Intel Xeon).", "r²SCAN single point (18 atoms, 540 k-points, spin-polarised): 2.0 min on 16 vCPUs (AMD EPYC).", "Together these used 1.8 vCPU-hours."]}}